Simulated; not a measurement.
{"material": "amorphous Ta₇₆Nb₂₄ oxide", "nominal_atomic_percent": {"Nb": 6.86, "O": 71.43, "Ta": 21.71}, "how_its_cells_were_made": "The learned potential PET-MAD-S 1.6 cooled 6 melts of about 98 atoms (starting temperature 3900 to 4300 K) at 86 to 95 K/ps, with its pressure corrected to DFT's, to 45% of their starting temperature, and then to 300 K in a few ps. VASP, in r²SCAN+rVV10 without spin, then relaxed each glass's atoms and volume at 0 K. Springs kept the hot anions from pairing. So fast a quench leaves more disorder than a real glass has, and the composition may really crystallise or unmix.", "cell": "Number 6 of 6. One cell's values scatter about the glass's.", "atoms_in_the_cell": {"Nb": 6, "O": 70, "Ta": 22}, "structure": {"method": "A learned potential's quench, last relaxed in r²SCAN+rVV10 by our DFT code.", "cubic_cell_side_angstrom": 11.19, "positions_angstrom": {"Nb": [[8.47, 6.79, 2.4], [0.39, 1.29, 10.83], [6.64, 4.21, 0.43], [1.83, 9.21, 9.13], [0.51, 6.26, 9.45], [0.28, 0.55, 7.62]], "O": [[3.41, 7.99, 5.35], [5.98, 4.17, 5.08], [4.86, 9.83, 4.7], [3.79, 2.38, 0.56], [10.94, 0.64, 5.82], [3.35, 9.76, 9.93], [5.51, 2.57, 7.39], [7.53, 8.01, 1.28], [0.56, 4.81, 2.78], [3.13, 6.93, 2.94], [6.3, 0.09, 2.51], [8.19, 5.58, 3.87], [9.78, 9.08, 5.85], [3.46, 3.8, 8.91], [5.85, 9.01, 10.44], [11.05, 10.41, 3.34], [2.85, 4.9, 1.22], [3.66, 0.8, 2.77], [0.85, 10.94, 9.62], [5.09, 8.86, 2.25], [9.63, 5.74, 1.5], [4.83, 9.83, 7.58], [7.54, 9.24, 4.0], [10.7, 2.04, 8.59], [6.67, 0.29, 6.09], [1.77, 2.42, 10.38], [4.29, 5.67, 6.97], [8.21, 2.51, 9.24], [9.73, 0.85, 10.77], [7.97, 2.75, 4.42], [9.15, 6.91, 7.39], [4.18, 0.95, 9.01], [1.64, 7.65, 10.17], [8.67, 0.24, 4.29], [7.81, 5.12, 10.59], [5.46, 1.65, 4.54], [6.68, 2.16, 0.2], [9.8, 4.87, 8.65], [3.31, 3.14, 6.05], [6.71, 6.09, 8.45], [6.66, 5.48, 1.94], [1.37, 4.94, 10.33], [7.79, 10.71, 0.49], [1.78, 1.72, 7.67], [1.32, 6.0, 7.68], [10.41, 2.52, 3.34], [2.45, 9.56, 2.11], [2.77, 8.26, 7.65], [2.38, 9.99, 4.5], [10.11, 6.7, 10.28], [5.78, 3.11, 2.27], [6.58, 6.87, 5.75], [5.01, 4.5, 10.88], [9.68, 8.03, 3.12], [3.28, 3.58, 3.52], [10.82, 3.03, 0.5], [1.69, 10.32, 7.29], [9.86, 10.66, 8.05], [1.04, 0.64, 1.25], [10.33, 3.32, 6.11], [5.12, 11.16, 0.25], [6.89, 0.04, 9.15], [8.53, 1.71, 6.66], [2.13, 5.66, 4.98], [7.67, 4.02, 6.93], [8.38, 8.36, 9.24], [8.32, 3.53, 1.93], [3.59, 0.57, 6.12], [1.71, 1.36, 4.17], [0.04, 8.33, 8.4]], "Ta": [[2.36, 5.14, 3.06], [6.73, 2.28, 6.06], [9.75, 1.92, 5.01], [3.04, 3.87, 10.82], [2.72, 6.51, 6.52], [7.88, 1.02, 10.41], [3.56, 2.31, 7.81], [6.21, 5.49, 6.7], [3.36, 9.83, 6.3], [7.0, 4.11, 3.43], [6.4, 9.53, 0.94], [1.58, 11.07, 2.97], [3.49, 1.97, 4.61], [9.46, 9.65, 4.16], [3.59, 8.69, 3.35], [6.48, 10.78, 4.37], [10.22, 3.86, 1.97], [8.47, 6.42, 9.11], [9.57, 8.8, 7.8], [5.01, 1.37, 1.55], [5.1, 10.5, 9.33], [9.32, 3.25, 7.85]]}}, "density": {"method": "The volume that VASP's r²SCAN+rVV10 gave after the learned potential's quench.", "known_error": "It was 4% from the measured density (root mean square) in 45 oxide glasses and dense films.", "g_per_cm3": 6.71}, "thermal_conductivity": {"method": "Calculated by the harmonic theory of Allen and Feldman, in r²SCAN+rVV10 without spin, by our plane-wave PAW DFT code. That relaxed the cell's atoms again at its volume, to 0.003 eV/Å, and found its force constants by perturbation theory, at 500 eV and Γ. They were interpolated to 4×4×4 wavevectors, with the long-ranged forces of the Born charges. A mode's diffusivity sums its couplings to the others by the heat flux, and we gave that sum's delta function a Gaussian's standard deviation of 1.1 meV, which is four spacings of the lower half of the modes. The modes have Bose–Einstein statistics, and the structure is frozen at every temperature. Anharmonicity, the long free paths of sound waves, any electrons' heat and a film's interfaces are left out.", "known_error": "It usually reads low, and it failed its check on films. For about 55 bulk oxide glasses at room temperature, it gave a median 0.8 of the measured value, and 0.65 to 1.1 for eight in ten. About a quarter of those were measured as diffusivities, which we multiplied by our own heat capacities. For 19 oxide and nitride films the median was 0.8 too, but that range was 0.5 to 1.6, and it predicted the changes between one laboratory's films no better than assuming none. In–Zn and In–Ga–Zn oxides read 0.45 to 0.75, and no oxide of Hf or Zr could be checked. Other temperatures are nearly unchecked, and the cold values can be much lower still, as Si₃N₄'s was at 100 K.", "at_300_k_w_per_m_k": 0.633, "along_x_y_and_z_at_300_k_w_per_m_k": [0.651, 0.627, 0.622], "by_temperature_w_per_m_k": {"100 K": 0.331, "150 K": 0.446, "200 K": 0.529, "250 K": 0.589, "300 K": 0.633, "400 K": 0.692, "500 K": 0.726, "600 K": 0.747}}, "dielectric_response": {"method": "Perturbation theory in r²SCAN+rVV10 by our DFT code, on a shifted 2×2×2 mesh, with the ions' part from the harmonic modes at Γ. One soft mode can dominate that part in a cell.", "known_error": "These weren't themselves checked against measurements. In 356 oxide cells both constants were a median 2% above those of a method in VASP, whose static constant erred by about 25% against measured oxides. That one was 1.6 to 1.8 times too high for five of nine films with much La or Zr, and only 0.4 to 0.6 of the four highest measured constants, those of Nb₂O₅, SrTa₂O₆, LaLuO₃ and a bismuth borate.", "electronic_dielectric_constant": 4.31, "static_dielectric_constant": 20.7, "mean_born_charges_e": {"Nb": 6.25, "O": -2.52, "Ta": 6.32}}, "run_times": ["r²SCAN+rVV10 relaxation, perturbation theory with a field and Allen–Feldman sums in our DFT code (98 atoms): 591 s on 16 vCPUs (AMD EPYC)."]}